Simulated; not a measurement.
{"formula": "ScMnC", "space_group": "C2/m", "property": "orbital make-up of the electronic states", "method": {"name": "r²SCAN, with Löwdin's projections of the states", "program": "our DFT code", "known_error": "In our tests on 61 crystals, our DFT code and VASP agreed within 0.05 eV on a centre and 1 point on a share nine times in ten, but another choice of orbitals often changes a share by 10 to 60% of itself, and typically moves a centre by 0.1 eV, or by 0.3 for an early metal's d and 0.7 for a metal's p."}, "notes": ["Our DFT code projects the states on free atoms' orbitals, made orthogonal by Löwdin's method, and our own script averages over energy, so counts and shares are approximate.", "A shell's centre is the mean energy of the middle 80% of its filled states, over all its element's atoms, and its marks are the means around their 10% and 90% points. Its count includes its share of the bonds, so a formally empty shell has one too.", "Energies are from the Fermi level, and states are counted down to −12 eV, or −17 for Sc 3d and C 2p. A shell may have gaps between its marks, so its centre is a mean and needn't be a level. Weight in a distant band can pull a mark far out, and the centre too.", "Densities of states are of both spins, and are converged to about 5%, except beside narrow peaks and in dips. Those at the Fermi level are averaged over about 0.1 eV, so beside a steep edge they take in its tail.", "The rest of the states lies in shells that aren't named, such as most elements' outer s, or in no orbital, as between the atoms. Most metals' empty p shells aren't projected on, so their neighbours' counts and shares take in part of that weight.", "The d shell of Sc is wide enough to take in part of the neighbours' states, so its weight in the filled states and at the Fermi level can be too high.", "The remaining notes are on the crystal's structure and ground state.", "r²SCAN can give a metal moments that are too large, or that the real one lacks, and can choose the wrong order."], "structure": {"cell": {"a": 8.913, "b": 3.095, "c": 6.113, "beta": 121.81}, "sites": [["Sc", "4i", 0.0751, 0, 0.3546], ["Mn", "4i", 0.3227, 0, 0.9236], ["C", "4i", 0.3177, 0, 0.2749]], "relaxed_in": "r²SCAN", "starting_structure": "a calculated one from the Alexandria database"}, "values": {"filled_shells": {"Sc 3d": {"electrons_per_atom": 1.9, "centre_eV": -2.51, "lower_mark_eV": null, "upper_mark_eV": -0.5}, "Mn 3d": {"electrons_per_atom": 5.7, "centre_eV": -2.68, "lower_mark_eV": -5.0, "upper_mark_eV": -0.7}, "C 2p": {"electrons_per_atom": 3.5, "centre_eV": -3.92, "lower_mark_eV": -5.5, "upper_mark_eV": -1.5}}, "states_at_the_fermi_level_per_eV_per_atom": 0.44, "mean_states_per_eV_per_atom_in_ranges_from_the_fermi_level": {"−1.5 to 0 eV": 0.61, "−0.3 to 0 eV": 0.4, "0 to 0.3 eV": 0.46, "0 to 1.5 eV": 0.68}, "shares_at_the_fermi_level_percent": {"Mn 3d": 49, "Sc 3d": 30, "C 2p": 10, "the rest": 10}, "states_at_the_fermi_level_per_eV_per_atom_of_its_element": {"Sc 3d": 0.4, "Mn 3d": 0.65, "C 2p": 0.14}}, "ground_state": {"method": "r²SCAN", "program": "our DFT code", "energy_above_hull_meV_per_atom": 137, "magnetic_order": "antiferromagnetic"}, "notes_on_the_results": {"notes": ["Part of Sc 3d lies far down, among the s bands, which pull its lower mark down to −7.4 eV, so that isn't given as a value.", "Within 1.5 eV of the Fermi level the density of states, per eV and atom and averaged over about 0.1 eV, is highest (0.85) at +1.40 eV. Within 1.5 eV of the Fermi level it is lowest (0.38) at −0.20 eV."]}, "run_times": {"this_property": ["Our DFT code, r²SCAN single point with density of states (12 atoms, 330 k-points, 2,079-point k-mesh for the density of states, spin-polarised): 76 s on 16 vCPUs (AMD EPYC)."]}}